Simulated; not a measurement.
{"formula": "CdZnSi2As4", "space_group": "I-4", "property": "Seebeck coefficient against doping and temperature", "of": {"carriers": "holes"}, "method": {"name": "Boltzmann equation at a constant relaxation time, on r²SCAN's bands with spin–orbit coupling", "program": "The DFT code and BoltzTraP2 26.3.1"}, "notes": ["BoltzTraP2 interpolated the bands from 321 k-points that symmetry leaves distinct, and misses further points near the edges by about 2 meV.", "Each mass is that of one parabolic band with as many holes and the same conductivity or Seebeck coefficient.", "The values without an axis are for grains of all orientations side by side.", "While one sign of carrier conducts, the coefficient depends on how the relaxation time changes with energy, and not on its length. The second set of values has scattering in proportion to the density of states, which in doped crystals missed measurements by more, nearly always falling short, and sometimes had the wrong sign.", "Doping only moves the Fermi level in the static crystal's bands, which is crude at 10²¹ per cm³. Phonon drag and polarons are left out, and whether the crystal can be so doped or so heated isn't calculated.", "The remaining notes are on the crystal's structure and ground state.", "The gap in r²SCAN is typically 20 to 30% too narrow, by our tests."], "caution": "Some of these results are doubtful; see the notes after them.", "structure": {"cell": {"a": 5.754, "c": 10.965}, "sites": [["Cd", "2a", 0, 0, 0], ["Zn", "2c", 0, 0.5, 0.25], ["Si", "2b", 0, 0, 0.5], ["Si", "2d", 0, 0.5, 0.75], ["As", "8g", 0.2232, 0.2391, 0.63]], "relaxed_in": "r²SCAN", "starting_structure": "a calculated one from the Open Quantum Materials Database"}, "values": {"net_doping_per_cm3": [1e+18, 1e+19, 1e+20, 1e+21], "seebeck_coefficient_microvolt_per_K": {"300 K": [432, 254, 125, 50], "600 K": [587, 392, 218, 97], "900 K": [671, 475, 287, 135]}, "seebeck_coefficient_with_scattering_by_density_of_states_microvolt_per_K": {"300 K": [306, 135, 50, 8], "600 K": [452, 261, 108, 21], "900 K": [531, 344, 166, 43]}, "seebeck_coefficient_by_axis_microvolt_per_K": {"a": {"300 K": [450, 266, 125, 51], "600 K": [590, 395, 217, 98], "900 K": [671, 475, 286, 136]}, "c": {"300 K": [407, 235, 127, 50], "600 K": [582, 388, 220, 96], "900 K": [670, 474, 287, 134]}}, "conductivity_over_relaxation_time_1e18_per_ohm_m_s": {"300 K": [0.065, 0.62, 5.5, 42], "600 K": [0.054, 0.53, 5.0, 40], "900 K": [0.046, 0.46, 4.4, 36]}, "conductivity_over_relaxation_time_by_axis_1e18_per_ohm_m_s": {"a": {"300 K": [0.057, 0.57, 5.4, 40], "600 K": [0.051, 0.51, 4.8, 38], "900 K": [0.044, 0.44, 4.2, 34]}, "c": {"300 K": [0.081, 0.72, 5.7, 47], "600 K": [0.059, 0.58, 5.4, 44], "900 K": [0.05, 0.5, 4.8, 39]}}, "undoped_seebeck_coefficient_microvolt_per_K": {"900 K": -356}, "undoped_seebeck_coefficient_with_scattering_by_density_of_states_microvolt_per_K": {"900 K": -651}, "undoped_seebeck_coefficient_by_axis_microvolt_per_K": {"a": {"900 K": -399}, "c": {"900 K": -263}}, "undoped_conductivity_over_relaxation_time_1e18_per_ohm_m_s": {"900 K": 0.0024}, "undoped_conductivity_over_relaxation_time_by_axis_1e18_per_ohm_m_s": {"a": {"900 K": 0.0025}, "c": {"900 K": 0.0023}}, "undoped_carriers_of_each_sign_per_cm3": {"900 K": 1.5e+16}, "fermi_level_below_the_valence_band_top_eV": {"300 K": [-0.05, 0.01, 0.11, 0.3], "600 K": [-0.19, -0.07, 0.07, 0.28], "900 K": [-0.36, -0.19, 0.0, 0.25]}, "conductivity_mass_in_electron_masses": {"300 K": [0.43, 0.46, 0.51, 0.67], "600 K": [0.52, 0.53, 0.56, 0.71], "900 K": [0.62, 0.62, 0.64, 0.78]}, "seebeck_mass_in_electron_masses": {"300 K": [0.62, 0.7, 1.0, 1.7], "600 K": [1.0, 1.1, 1.2, 1.7], "900 K": [1.3, 1.3, 1.4, 1.8]}, "highest_power_factor_over_relaxation_time_1e10_W_per_m_K2_s": {"300 K": 11, "600 K": 38, "900 K": 66}, "doping_at_that_power_factor_per_cm3": {"300 K": 1e+21, "600 K": 1e+21, "900 K": 1e+21}, "seebeck_coefficient_at_that_power_factor_microvolt_per_K": {"300 K": 50, "600 K": 97, "900 K": 135}, "with_a_coefficient_of_at_least_100_microvolt_per_K": {"highest_power_factor_over_relaxation_time_1e10_W_per_m_K2_s": {"300 K": 9.5, "600 K": 38}, "doping_at_that_power_factor_per_cm3": {"300 K": 2e+20, "600 K": 9e+20}, "seebeck_coefficient_at_that_power_factor_microvolt_per_K": {"300 K": 100, "600 K": 100}}, "gap_of_these_bands_eV": 1.24}, "ground_state": {"method": "r²SCAN", "program": "dft", "energy_above_hull_meV_per_atom": 12, "magnetic_order": "none"}, "notes_on_the_results": {"notes": ["The bands have a gap of 1.24 eV, against a gap of 1.30 eV without spin–orbit coupling.", "Within 0.3 eV of their top, the valence bands have maxima at Γ (one valley) and at Γ (one valley, 0.09 eV lower).", "The undoped values hang on the gap, and the coefficient above all on the assumption that electrons and holes have the same relaxation time. At 900 K they hold only for a perfect crystal, since a real one's defects can outnumber so few carriers. At 300 and 600 K the gap is too wide for the sums to give them.", "The highest power factor is sought among the dopings of 10¹⁷ to 10²¹ per cm³ that give the coefficient the carriers' own sign, and leave the Fermi level within 0.5 eV of the gap. At 300, 600 and 900 K it is still rising at one of those limits. At 300 and 600 K its coefficient is under 100 μV/K in size, so the carriers' own conduction of heat would leave a poor thermoelectric."], "on_the_method": {"known_error": "In our only tests with gaps over 1 eV in r²SCAN, on three oxides and TiCoSb, whose gaps reach 2.2 eV, it fell short of all 14 measured coefficients, typically by a third."}}, "run_times": {"this_property": ["r²SCAN+SOC single point with band energies, 4 runs (8 atoms, 4×4×4 k-mesh): from 15 s (bands at 21 k-points) to 49 s (bands at 160 k-points) on 16 vCPUs (AMD EPYC), summing to 2.0 min.", "BoltzTraP2, band interpolation and Boltzmann transport (8 atoms, 14 bands, 321 irreducible k-points): 14 s on 4 vCPUs (AMD EPYC).", "BoltzTraP2, band interpolation and search for valleys (8 atoms, 14 bands, 321 irreducible k-points): 12 s on 4 vCPUs (AMD EPYC).", "Together these used 34 vCPU-minutes."]}}